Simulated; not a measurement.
{"formula": "Zn2In2O5", "space_group": "P6_3/mmc", "property": "spontaneous polarisation and its reversal", "method": {"name": "the symmetry of the structure as r²SCAN relaxed it, within 0.03 Å", "program": "dft", "known_error": "A shallow polar well can be lost in this method, as that of SbSI, a real ferroelectric, was in our tests."}, "notes": ["The remaining notes are on the crystal's structure and ground state.", "The gap of an oxide of Zn, Cd, In or tetravalent Sn in r²SCAN is often half the real one."], "structure": {"cell": {"a": 3.43, "c": 22.791}, "sites": [["Zn", "4f", "1/3", "2/3", 0.6307], ["In", "2a", 0, 0, 0], ["In", "2c", "1/3", "2/3", 0.25], ["O", "2d", "1/3", "2/3", 0.75], ["O", "4f", "1/3", "2/3", 0.1544], ["O", "4f", "1/3", "2/3", 0.5449]], "relaxed_in": "r²SCAN", "starting_structure": "a calculated one from the Materials Project"}, "values": {"spontaneous_polarisation_μC_per_cm2": 0}, "ground_state": {"method": "r²SCAN", "program": "dft", "energy_above_hull_meV_per_atom": 97, "magnetic_order": "none"}, "notes_on_the_results": {"notes": ["The polar starting structure relaxes into one that isn't polar, and so has nothing to reverse.", "The remaining notes are on the crystal's structure and ground state.", "The crystal's relaxation began in space group P6_3mc with 18 atoms in the primitive cell, and ended within 0.03 Å of the higher symmetry of space group P6_3/mmc."]}}